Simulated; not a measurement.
{"formula": "Tb4GaSbS9", "space_group": "Aea2", "property": "relaxed structure and ground state", "method": {"name": "AM05", "program": "VASP 6.6.1", "in_general": "The crystal is relaxed with density functional theory in VASP, a plane-wave PAW code, using AM05, a GGA functional, with spin. DFT starts from a learned potential's guess (PET-MAD or PET-OMat) where that lies near the starting structure, and from the starting structure too where the guess goes far. A few collinear magnetic orders are tried wherever a moment survives, and the relaxation keeps the starting symmetry unless such an order lowers it. All this is at 0 K, for perfectly ordered crystals, without zero-point energy, spin–orbit coupling, a Hubbard U or long-range dispersion forces. VASP gives the energies, forces and stresses, and our own optimiser moves the atoms and the cell, with the stress corrected for the finite cutoff.", "caveats": ["Holding 4f in the core can leave false steps in formation energy against La and Lu, which keep it in the valence. We haven't measured them in AM05. A frozen 4f shell overstates the lanthanides' contraction. In our r²SCAN tests against measured cells, insulators' volumes were typically 2% too large with Pr or Nd and 1 to 2% too small with Dy to Tm, against 0.5% too large with Y, La or Lu.", "Our PAW files hold the 4f electrons of Tb in the core, as those of a trivalent ion, so its 4f moments and levels are left out unless a method treats that shell by name."]}, "notes": ["Tb is calculated as trivalent, with its 4f electrons held in the core, so their moment and levels are left out.", "Holding 4f in the core can leave false steps in formation energy against La and Lu, which keep it in the valence. We haven't measured them in AM05. A frozen 4f shell overstates the lanthanides' contraction. In our r²SCAN tests against measured cells, insulators' volumes were typically 2% too large with Pr or Nd and 1 to 2% too small with Dy to Tm, against 0.5% too large with Y, La or Lu."], "values": {"volume_Å3_per_atom": 21.42, "density_g_per_cm3": 5.77, "band_gap_eV": 2.14, "least_direct_gap_eV": 2.19, "magnetic_order_without_4f_moments": "none"}, "structure": {"cell": {"a": 13.402, "b": 13.676, "c": 14.028}, "sites": [["Tb", "8b", 0.1007, 0.1736, 0], ["Tb", "8b", 0.1041, 0.1091, 0.4527], ["Tb", "8b", 0.1843, 0.1661, 0.7195], ["Tb", "8b", 0.1858, 0.3912, 0.4925], ["Ga", "8b", 0.0915, 0.3945, 0.2288], ["Sb", "8b", 0.1125, 0.4157, 0.7647], ["S", "4a", 0, 0, 0.0074], ["S", "4a", 0, 0, 0.6349], ["S", "8b", 0.0116, 0.1971, 0.8217], ["S", "8b", 0.0683, 0.2535, 0.5771], ["S", "8b", 0.0825, 0.0936, 0.2564], ["S", "8b", 0.0998, 0.4072, 0.9396], ["S", "8b", 0.191, 0.301, 0.1328], ["S", "8b", 0.1984, 0.4882, 0.3177], ["S", "8b", 0.2439, 0.234, 0.3866], ["S", "8b", 0.2467, 0.0581, 0.0723]], "relaxed_in": "AM05", "starting_structure": "a measured one from the Crystallography Open Database", "before_relaxation": {"space_group": "Aea2", "cell": {"a": 13.53, "b": 13.85, "c": 14.05}, "sites": [["Tb", "8b", 0.1008, 0.1716, 0], ["Tb", "8b", 0.1036, 0.1113, 0.4472], ["Tb", "8b", 0.1824, 0.1658, 0.7167], ["Tb", "8b", 0.1864, 0.3908, 0.4897], ["Ga", "8b", 0.0919, 0.3949, 0.2266], ["Sb", "8b", 0.1129, 0.4203, 0.7594], ["S", "4a", 0, 0, 0.0079], ["S", "4a", 0, 0, 0.6345], ["S", "8b", 0.0088, 0.1957, 0.8211], ["S", "8b", 0.0681, 0.2531, 0.5738], ["S", "8b", 0.0814, 0.0941, 0.2491], ["S", "8b", 0.0994, 0.4105, 0.9327], ["S", "8b", 0.1901, 0.3014, 0.1312], ["S", "8b", 0.1971, 0.4887, 0.3149], ["S", "8b", 0.2458, 0.2342, 0.3837], ["S", "8b", 0.2489, 0.0573, 0.0688]]}}, "measured": ["Measured at an unlisted temperature: a = 13.530 Å, b = 13.850 Å and c = 14.050 Å (Chen et al., Journal of the American Chemical Society, 2011; COD 4105842). The relaxed volume is 2.3% smaller. In the measured cell, the relaxed fractional coordinates put every atom within 0.08 Å of its measured place."], "notes_on_the_results": {"notes": ["Relaxed Tb₄GaSbS₉: space group Aea2, 60 atoms in the primitive cell, 21.42 Å³ per atom, 5.77 g/cm³", "Neighbours: Tb1 and Tb2 have 7 S (6 at 2.68 to 2.82 and 1 at 3.27 to 3.31 Å) [more S from 3.58 Å]. Tb3 has 8 S (6 at 2.70 to 2.80 and 2 at 3.32 to 3.56 Å). Tb4 has 7 S at 2.67 to 2.98 Å [1 more S at 3.77 Å]. Ga has 4 S (1 at 2.27, 2 at 2.29 and 1 at 2.31 Å) [GaS₄ tetrahedron, angles 106 to 113°]. Sb has 4 S at 2.46 to 2.82 Å [SbS₄, all to one side, with angles of 79 to 158°; 1 more S at 3.38 Å]. S1 has 4 Tb (2 at 2.73 and 2 at 2.91 Å). S2 has 2 Ga at 2.31 Å (110° apart) and 4 Tb (2 at 3.27 and 2 at 3.56 Å). S3 has 1 Ga at 2.27 Å and 2 Tb at 2.76 and 2.79 Å. S4 and S9 have 4 Tb at 2.68 to 2.80 Å. S5 has 2 Sb at 2.47 and 2.62 Å and 2 Tb at 2.78 and 3.32 Å. S6 has 1 Sb at 2.46 Å and 4 Tb at 2.75 to 3.31 Å. S7 has 1 Ga at 2.29 Å and 3 Tb (1 at 2.77, 1 at 2.82 and 1 at 2.85 Å). S8 has 1 Ga at 2.29 Å, 2 Tb at 2.79 and 2.80 Å and 1 Sb at 2.82 Å. S10 has 4 Tb (1 at 2.67, 2 at 2.70 and 1 at 2.71 Å). The shortest Tb–Sb distance is 3.60 Å, Ga–Ga 3.79 Å, Tb–Ga 3.79 Å, Sb–Sb 3.80 Å and Tb–Tb 3.94 Å.", "Elemental S couldn't be calculated in AM05, so there is no formation energy.", "Magnetism: no moments survive from a start with parallel spins. Tb's 4f moment is left out, since its 4f electrons are held in the core.", "Band gap (AM05): 2.14 eV, indirect, from a point near k = (0.33, 0, 0) to the zone-boundary point k = (0, 0, 1). The least direct gap is 2.19 eV, at a point near k = (0.22, 0, 0). Here k is in the reciprocal axes of the conventional cell."]}, "run_times": {"this_calculation": ["The learned potential PET-OMat, first guess at the structure, which DFT may not use (60 atoms): 9 s on 4 vCPUs (AMD EPYC).", "VASP, AM05 single point, 2 runs (60 atoms): 6.3 min (4 k-points, spin-polarised, light settings) and 7.7 min (3×3×3 k-mesh) on 32 vCPUs (AMD EPYC).", "The learned potential PET-OMat, finite-difference Hessian to precondition DFT's relaxation (60 atoms): 21 s on 4 vCPUs (Intel Xeon).", "VASP, AM05 relaxation (60 atoms, 4 k-points, 4 steps): 14 min on 32 vCPUs (AMD EPYC).", "VASP, AM05 single point with band energies (60 atoms, 8 k-points, bands at 77 k-points): 70 min on 32 vCPUs (AMD EPYC).", "Together these used 53 vCPU-hours."]}}